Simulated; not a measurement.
{"formula": "MgZrPt2Bi2", "space_group": "I-42d", "property": "Bader charges", "method": {"name": "r²SCAN, with Bader's analysis of the density", "program": "our DFT code", "known_error": "In our tests on over 100 crystals, our DFT code's and VASP's mean charges of an element differed by 0.01 e in the median, and by about 0.3 e at most, in perchlorates, where our DFT code's match a calculation with all the electrons."}, "notes": ["A Bader charge is not an oxidation state: in a salt it's usually smaller, and in an alloy it also counts how the atoms share the space.", "Our own script averages the atoms' charges, and gives any maximum of the density on a bond between two like atoms of a non-metal or metalloid to those atoms.", "Electrons between the atoms, as in an electride, count as an atom's unless the density has a maximum there.", "The values leave out spin–orbit coupling."], "caution": "The crystal's structure or ground state is in some doubt; see the notes after the results.", "structure": {"cell": {"a": 6.49, "c": 13.005}, "sites": [["Mg", "4a", 0, 0, 0], ["Zr", "4b", 0, 0, 0.5], ["Pt", "8d", 0.2659, 0.25, 0.125], ["Bi", "8c", 0, 0, 0.2433]], "relaxed_in": "r²SCAN", "starting_structure": "a calculated one from the Open Quantum Materials Database"}, "values": {"mean_charges_e": {"Mg": 1.62, "Zr": 1.73, "Pt": -1.66, "Bi": -0.02}, "mean_basin_volumes_Å3": {"Mg": 6.6, "Zr": 15.3, "Pt": 28.8, "Bi": 28.7}}, "ground_state": {"method": "r²SCAN", "program": "our DFT code", "energy_above_hull_meV_per_atom": 0, "magnetic_order": "none"}, "notes_on_the_results": {"notes": ["The remaining notes are on the crystal's structure and ground state.", "The ground state's bands, in r²SCAN, touch or overlap only slightly, and that functional can close a real gap."]}, "run_times": {"this_property": ["Our DFT code, r²SCAN single point with Bader charges (12 atoms, 147 k-points): 28 s on 4 vCPUs (AMD EPYC)."]}}